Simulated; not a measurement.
{"formula": "CuZn2", "space_group": "C2/m", "property": "orbital make-up of the electronic states", "method": {"name": "r²SCAN, with Löwdin's projections of the states", "program": "our DFT code", "known_error": "In our tests on 61 crystals, our DFT code and VASP agreed within 0.05 eV on a centre and 1 point on a share nine times in ten, but another choice of orbitals often changes a share by 10 to 60% of itself, and typically moves a centre by 0.1 eV, or by 0.3 for an early metal's d and 0.7 for a metal's p."}, "notes": ["Our DFT code projects the states on free atoms' orbitals, made orthogonal by Löwdin's method, and our own script averages over energy, so counts and shares are approximate.", "A shell's centre is the mean energy of the middle 80% of its filled states, over all its element's atoms, and its marks are the means around their 10% and 90% points. Its count includes its share of the bonds, so a formally empty shell has one too.", "In our tests against measurement (in arXiv:1505.05245 and arXiv:2007.11150), r²SCAN put the d states of Zn and Cd 1.6 to 3.2 eV too high.", "Energies are from the Fermi level, and states are counted down to −12 eV, or −17 for Zn 3d. A shell may have gaps between its marks, so its centre is a mean and needn't be a level. Weight in a distant band can pull a mark far out, and the centre too.", "Densities of states are of both spins, and are converged to about 5%, except beside narrow peaks and in dips. Those at the Fermi level are averaged over about 0.1 eV, so beside a steep edge they take in its tail."], "caution": "Some of these results are doubtful; see the notes after them.", "values": {"filled_shells": {"Cu 3d": {"electrons_per_atom": 9.8, "centre_eV": -3.38, "lower_mark_eV": -4.5, "upper_mark_eV": -2.5}, "Zn 3d": {"electrons_per_atom": 10.0, "centre_eV": -7.86, "lower_mark_eV": -8.5, "upper_mark_eV": -7.2}}, "states_at_the_fermi_level_per_eV_per_atom": 0.24, "mean_states_per_eV_per_atom_in_ranges_from_the_fermi_level": {"−1.5 to 0 eV": 0.29, "−0.3 to 0 eV": 0.25, "0 to 0.3 eV": 0.23, "0 to 1.5 eV": 0.19}, "shares_at_the_fermi_level_percent": {"Cu 3d": 10, "Zn 3d": 2, "the rest": 88}, "states_at_the_fermi_level_per_eV_per_atom_of_its_element": {"Cu 3d": 0.073, "Zn 3d": 0.006}}, "structure": {"cell": {"a": 9.61, "b": 2.677, "c": 6.235, "beta": 104.64}, "sites": [["Cu", "4i", 0.0297, 0, 0.3053], ["Zn", "4i", 0.3145, 0, 0.3687], ["Zn", "4i", 0.3634, 0, 0.9695]], "relaxed_in": "r²SCAN", "starting_structure": "a calculated one from the Alexandria database"}, "ground_state": {"method": "r²SCAN", "program": "our DFT code", "energy_above_hull_meV_per_atom": 28, "magnetic_order": "none"}, "notes_on_the_results": {"notes": ["Within 1.5 eV of the Fermi level the density of states, per eV and atom and averaged over about 0.1 eV, is highest (0.32) at the lower end of that range. Within 1.5 eV of the Fermi level it is lowest (0.15) at the upper end of that range.", "The rest of the states lies in shells that aren't named, such as most elements' outer s, or in no orbital, as between the atoms. At the Fermi level it is so large that the named shells are a poor description. Most metals' empty p shells aren't projected on, so their neighbours' counts and shares take in part of that weight."]}, "run_times": {"this_property": ["Our DFT code, r²SCAN single point with density of states (6 atoms, 1,176 k-points, 6,875-point k-mesh for the density of states): 51 s on 16 vCPUs (Intel Xeon)."]}}